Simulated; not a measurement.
{"series": "About 7.5 foreign atoms per nm² between two crystals of TiAl(101)", "what_changes": "their element", "about": "These values are gathered from the members' own records, and the series may have further members that aren't given here. A pair of members is compared in the methods that have both. The methods disagree on it if two put it in opposite orders, each by more than any stated margin, and it's otherwise too close to tell if one is within that margin. Signs are counted likewise. A percentage is null where the mean size is within the margin. Agreement between methods doesn't show that they're right.", "quantities": [{"quantity": "the specific resistance at 300 K, in fΩ m²", "methods_and_checks": ["Landauer transmission at zero bias between perfect leads, by plane-wave DFT, with every method on one structure. The value is 1/G − (1/G₁ + 1/G₂)/2, where G₁ and G₂ are the ballistic conductances of the two leads alone. A join with foreign atoms is in the lowest form that was found with the conductors' faces free to rearrange, and not as a process would leave it. Leads of one conductor are aligned or twinned, so their clean join has no ordinary grain boundary and little or no resistance, whereas two conductors' has its own. Its values can differ twofold between nearly tied forms, or between repeats. This method missed its lab check. On sharp joins of 27 pairs of elemental metals, the main method differed from the resistances measured in cold, mostly sputtered multilayers by a factor of 1.8 on average, with 16 too high, and several off by over threefold. A magnet counted by a quarter of the sum of its two spins' resistances. Without the 4 pairs that mix most in those samples the mean factor was 1.6. Where two pairs' measurements differ by over 75%, it ordered them rightly 83% of the time. Through a layer of h-BN it was many orders of magnitude under the one measurement, whose transferred sheet may not have been in clean contact. We found no usable measurement for a conducting liner, a residue or a compound's join."], "members": [{"member": "Cl", "note": "It has 7.2 per nm². From the bottom up, the repeat's layers of atoms around the Cl are 5 Al + 5 Ti / 5 Al + 5 Ti (over 0.7 Å) / 5 Cl + 2 Al + 2 Ti (over 1.7 Å) / 5 Al + 5 Ti / 5 Al + 5 Ti, with 2.3, 2.5, 2.5 and 2.3 Å between their mean heights. The plane there that the fewest bonds between the leads' atoms cross has 21% as many as in the lower crystal, counting a bond as fading from 2.9 to 3.23 Å. These resistances are without spin. Other forms, in r²SCAN: 2.75 (0.02 J/m² higher) and 2.42 (0.11 J/m² higher).", "r²SCAN": 2.63, "PBEsol": 2.42, "LAK": 2.73}, {"member": "F", "note": "It has 7.2 per nm². From the bottom up, the repeat's layers of atoms around the F are 5 Al + 5 Ti / 7 Al + 3 Ti / 6 Ti + 5 F + 2 Al (over 1.1 Å) / 5 Al + 5 Ti / 5 Al + 5 Ti, with 2.3, 2.5, 2.4 and 2.3 Å between their mean heights. The plane there that the fewest bonds between the leads' atoms cross has 63% as many as in the lower crystal, counting a bond as fading from 2.9 to 3.23 Å. These resistances are without spin. Other forms, in r²SCAN: 2.06 (0.03 J/m² higher) and 1.44 (0.04 J/m² higher).", "r²SCAN": 2.6, "PBEsol": 2.49, "LAK": 2.65}, {"member": "O", "note": "It has 7.2 per nm². From the bottom up, the repeat's layers of atoms around the O are 5 Al + 5 Ti / 5 Al + 5 Ti / 1 O / 5 Al + 5 Ti / 3 O / 5 Al + 5 Ti / 1 O / 5 Al + 5 Ti / 5 Al + 5 Ti, with 2.3, 1.0, 1.3, 1.1, 1.3, 1.2, 1.1 and 2.3 Å between their mean heights. The plane there that the fewest bonds between the leads' atoms cross has 78% as many as in the lower crystal, counting a bond as fading from 2.9 to 3.23 Å. These resistances are without spin. Other forms, in r²SCAN: 1.77 (0.04 J/m² higher) and 1.72 (0.06 J/m² higher).", "r²SCAN": 2.06, "PBEsol": 1.96, "LAK": 2.09}], "agreement": {"margin": 0.02, "all methods": {"on_each_member's_sign": {"agree": 3, "disagree": 0}, "on_each_pair's_order": {"agree": 2, "disagree": 1}}, "PBEsol against r²SCAN": {"on_each_member's_sign": {"agree": 3, "disagree": 0}, "on_each_pair's_order": {"agree": 2, "disagree": 1}, "mean_difference": -0.14, "mean_absolute_difference_as_percent_of_the_mean_size": 5.8, "mean_absolute_difference_in_changes_between_members_as_percent_of_their_mean_size": 19.3}, "LAK against r²SCAN": {"on_each_member's_sign": {"agree": 3, "disagree": 0}, "on_each_pair's_order": {"agree": 3, "disagree": 0}, "mean_difference": 0.06, "mean_absolute_difference_as_percent_of_the_mean_size": 2.5, "mean_absolute_difference_in_changes_between_members_as_percent_of_their_mean_size": 12.3}}}, {"quantity": "the least work of separation that was found, with the foreign atoms free to take either face, in J/m²", "methods_and_checks": ["Plane-wave DFT, at 0 K, with the other methods as single points. A join with foreign atoms is in the lowest form that was found with the conductors' faces free to rearrange, and not as a process would leave it. Leads of one conductor are aligned or twinned, so their clean join has no ordinary grain boundary and little or no resistance, whereas two conductors' has its own. Its values can differ twofold between nearly tied forms, or between repeats. The work of separation is the least that was found for a cut at the join, with the foreign atoms free to take any place on either face, so a fast crack may need more. The leads' atoms only relax after each such move, though that can rebuild a face. None comes from or goes to the bulk on parting, so the faces keep any vacancies of the join. Works of adhesion missed our lab check, on 12 similar pairs, nearly all with Cu. Clean cells at 0 K differed from the measurements, most of which were made hot, by 99% of their size on average (10 too high)."], "members": [{"member": "Cl", "note": "It has 7.2 per nm². From the bottom up, the repeat's layers of atoms around the Cl are 5 Al + 5 Ti / 5 Al + 5 Ti (over 0.7 Å) / 5 Cl + 2 Al + 2 Ti (over 1.7 Å) / 5 Al + 5 Ti / 5 Al + 5 Ti, with 2.3, 2.5, 2.5 and 2.3 Å between their mean heights. The plane there that the fewest bonds between the leads' atoms cross has 21% as many as in the lower crystal, counting a bond as fading from 2.9 to 3.23 Å. On parting, 2 Al + 2 Ti of the leads moved by over 1 Å (up to 3.0), and the work includes whatever that rebuilding gains. ", "r²SCAN": 0.76, "PBEsol": 1.11, "RPBE": 0.46}, {"member": "F", "note": "It has 7.2 per nm². From the bottom up, the repeat's layers of atoms around the F are 5 Al + 5 Ti / 7 Al + 3 Ti / 6 Ti + 5 F + 2 Al (over 1.1 Å) / 5 Al + 5 Ti / 5 Al + 5 Ti, with 2.3, 2.5, 2.4 and 2.3 Å between their mean heights. The plane there that the fewest bonds between the leads' atoms cross has 63% as many as in the lower crystal, counting a bond as fading from 2.9 to 3.23 Å. On parting, 1 Ti of the leads moved by over 1 Å (up to 1.7), and the work includes whatever that rebuilding gains. ", "r²SCAN": 1.38, "PBEsol": 1.57, "RPBE": 0.93}, {"member": "O", "note": "It has 7.2 per nm². From the bottom up, the repeat's layers of atoms around the O are 5 Al + 5 Ti / 5 Al + 5 Ti / 1 O / 5 Al + 5 Ti / 3 O / 5 Al + 5 Ti / 1 O / 5 Al + 5 Ti / 5 Al + 5 Ti, with 2.3, 1.0, 1.3, 1.1, 1.3, 1.2, 1.1 and 2.3 Å between their mean heights. The plane there that the fewest bonds between the leads' atoms cross has 78% as many as in the lower crystal, counting a bond as fading from 2.9 to 3.23 Å. ", "r²SCAN": 1.99, "PBEsol": 2.42, "RPBE": 1.46}], "agreement": {"margin": 0.05, "all methods": {"on_each_member's_sign": {"agree": 3, "disagree": 0}, "on_each_pair's_order": {"agree": 3, "disagree": 0}}, "PBEsol against r²SCAN": {"on_each_member's_sign": {"agree": 3, "disagree": 0}, "on_each_pair's_order": {"agree": 3, "disagree": 0}, "mean_difference": 0.323, "mean_absolute_difference_as_percent_of_the_mean_size": 23.5, "mean_absolute_difference_in_changes_between_members_as_percent_of_their_mean_size": 19.5}, "RPBE against r²SCAN": {"on_each_member's_sign": {"agree": 3, "disagree": 0}, "on_each_pair's_order": {"agree": 3, "disagree": 0}, "mean_difference": -0.427, "mean_absolute_difference_as_percent_of_the_mean_size": 31.0, "mean_absolute_difference_in_changes_between_members_as_percent_of_their_mean_size": 18.7}}}]}